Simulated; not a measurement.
{"formula": "NaZr2TiF11", "space_group": "C2/m", "property": "phonon spectrum", "method": {"name": "harmonic phonons by finite displacements in r²SCAN+U", "program": "Our DFT code for the forces and phonopy 4.13 for the interpolation, with our own scripts for the force constants and sums", "known_error": "In our tests of r²SCAN, 11 of 136 crystals with a measured structure had an imaginary mode, and in 7 crystals whose lowest mode was at 20i to 73i cm⁻¹, VASP's lay within 9 cm⁻¹ of it."}, "notes": ["The force constants are from frozen waves at 6 distinct wavevectors, on a superlattice that is at least 11 Å across.", "The LO–TO splitting is from Born charges and ε∞ found by perturbation theory in our DFT code with PBEsol+U, on the crystal as relaxed in PBEsol+U, with a U of 4 eV on Ti, so the longitudinal modes and the highest frequency are less sure than the rest.", "The optical frequencies at Γ are without the shift of the longitudinal modes.", "The zone's boundary is listed only where a wave doubles the cell.", "The dispersion's lines are in the reciprocal axes of the conventional cell, and run from Γ up to the wave that doubles the primitive cell. A point with * is interpolated, which is least sure for the lowest branches, and can make a real mode imaginary. At ζ = 0 the longitudinal modes have their shift for that direction.", "A negative frequency is an imaginary one.", "Wavevectors q are in the reciprocal axes of the conventional cell.", "The remaining notes are on the crystal's structure and ground state.", "In our tests on five chlorides and bromides, the gap in r²SCAN with a U was up to 1.5 eV too narrow. We have tested no fluoride, whose gap may be several eV too narrow.", "r²SCAN+U can choose the wrong magnetic order, or give one to a crystal that really has none."], "caution": "Some of these results are doubtful; see the notes after them.", "structure": {"cell": {"a": 9.239, "b": 6.81, "c": 7.855, "beta": 116.3}, "sites": [["Na", "2a", 0, 0, 0], ["Zr", "4i", 0.4984, 0, 0.7679], ["Ti", "2c", 0, 0, 0.5], ["F", "2d", 0, 0.5, 0.5], ["F", "4g", 0, 0.3304, 0], ["F", "4i", 0.2531, 0, 0.6478], ["F", "4i", 0.2652, 0, 0.1075], ["F", "8j", 0.0122, 0.2087, 0.3037]], "relaxed_in": "r²SCAN+U (U = 1.4 eV on Ti)", "starting_structure": "a calculated one from the Materials Project"}, "values": {"has_imaginary_modes": true, "most_imaginary_frequency_cm-1": -55, "most_imaginary_at": "q = (1/2, 1/2, 1/2)", "highest_frequency_cm-1": 658, "optical_frequencies_at_gamma_cm-1": [-43, 27, 58, 82, 86, 87, 116, 118, 123, 133, 139, 152, 165, 175, 204, 205, 211, 216, 218, 226, 231, 243, 244, 256, 294, 299, 322, 328, 337, 376, 395, 402, 433, 456, 457, 473, 496, 511, 545, 554, 590, 608], "highest_longitudinal_frequency_at_gamma_cm-1": 658, "frequencies_at_zone_boundary_cm-1": {"q = (1/2, 1/2, 1/2)": [-55, 57, 68, 71, 75, 81, 89, 89, 104, 106, 130, 135, 141, 143, 165, 167, 187, 197, 205, 208, 211, 214, 219, 229, 245, 261, 272, 283, 294, 308, 317, 321, 397, 404, 411, 420, 478, 481, 490, 514, 539, 558, 558, 604, 610], "q = (1/2, 1/2, 0)": [-46, 36, 67, 69, 73, 82, 87, 108, 108, 113, 116, 130, 133, 136, 147, 166, 182, 196, 197, 200, 206, 210, 222, 223, 236, 260, 264, 275, 301, 330, 338, 347, 359, 395, 412, 444, 475, 479, 483, 518, 525, 534, 578, 594, 624], "q = (1, 0, 0)": [-42, 38, 38, 54, 69, 89, 90, 97, 100, 121, 126, 128, 134, 142, 150, 152, 172, 191, 197, 199, 204, 208, 221, 232, 234, 247, 256, 302, 325, 327, 339, 340, 366, 403, 403, 434, 456, 460, 496, 510, 526, 540, 563, 600, 611], "q = (1, 0, 1/2)": [-24, 30, 60, 87, 87, 90, 101, 101, 116, 123, 131, 134, 137, 139, 147, 153, 165, 169, 192, 192, 211, 211, 212, 215, 265, 276, 287, 303, 304, 314, 324, 335, 380, 400, 406, 415, 440, 469, 494, 515, 533, 549, 556, 599, 622], "q = (0, 0, 1/2)": [-13, 33, 49, 55, 56, 68, 85, 85, 90, 100, 125, 127, 132, 150, 155, 165, 190, 191, 205, 207, 224, 225, 226, 232, 259, 266, 271, 284, 301, 303, 316, 342, 381, 400, 410, 441, 463, 470, 493, 494, 512, 560, 588, 606, 609]}, "dispersion_cm-1": {"(ζ, 0, 0)": {"ζ = 0": [-43, 0, 0, 0, 27, 58, 82, 86, 87, 116, 118, 123, 133, 139, 152, 165, 175, 204, 205, 211, 216, 224, 231, 243, 243, 249, 256, 294, 301, 322, 328, 337, 376, 395, 402, 433, 456, 457, 473, 511, 514, 554, 590, 600, 658], "ζ = 1/2*": [-40, 22, 31, 45, 67, 67, 78, 104, 105, 112, 113, 126, 128, 132, 141, 160, 170, 178, 207, 209, 216, 220, 225, 236, 237, 256, 278, 299, 303, 320, 333, 338, 371, 399, 404, 434, 454, 458, 484, 507, 529, 542, 576, 600, 634], "ζ = 1": [-42, 38, 38, 54, 69, 89, 90, 97, 100, 121, 126, 128, 134, 142, 150, 152, 172, 191, 197, 199, 204, 208, 221, 232, 234, 247, 256, 302, 325, 327, 339, 340, 366, 403, 403, 434, 456, 460, 496, 510, 526, 540, 563, 600, 611]}, "(0, ζ, 0)": {"ζ = 0": [-43, 0, 0, 0, 27, 58, 82, 86, 87, 116, 118, 123, 133, 152, 165, 175, 176, 205, 205, 211, 216, 218, 226, 231, 243, 244, 256, 298, 299, 322, 328, 340, 376, 397, 402, 433, 456, 473, 496, 511, 545, 554, 586, 590, 608], "ζ = 1/2*": [-49, 47, 56, 72, 76, 78, 93, 100, 108, 110, 118, 132, 134, 142, 156, 173, 189, 196, 205, 208, 210, 212, 218, 223, 229, 234, 242, 275, 320, 334, 340, 343, 359, 397, 411, 446, 467, 483, 492, 517, 538, 548, 567, 593, 609], "ζ = 1": [-42, 38, 38, 54, 69, 89, 90, 97, 100, 121, 126, 128, 134, 142, 150, 152, 172, 191, 197, 199, 204, 208, 221, 232, 234, 247, 256, 302, 325, 327, 339, 340, 366, 403, 403, 434, 456, 460, 496, 510, 526, 540, 563, 600, 611]}, "(0, 0, ζ)": {"ζ = 0": [-31, 0, 0, 0, 27, 67, 82, 86, 87, 116, 118, 123, 133, 139, 165, 171, 175, 204, 211, 212, 216, 221, 231, 240, 243, 244, 256, 294, 299, 322, 337, 348, 376, 395, 433, 437, 457, 473, 485, 499, 511, 554, 590, 605, 616], "ζ = 1/4*": [-24, 27, 36, 36, 65, 71, 80, 81, 93, 100, 105, 130, 137, 142, 163, 175, 175, 197, 205, 210, 213, 224, 234, 236, 252, 258, 262, 294, 297, 311, 326, 346, 383, 391, 423, 439, 465, 467, 488, 497, 512, 556, 590, 607, 611], "ζ = 1/2": [-13, 33, 49, 55, 56, 68, 85, 85, 90, 100, 125, 127, 132, 150, 155, 165, 190, 191, 205, 207, 224, 225, 226, 232, 259, 266, 271, 284, 301, 303, 316, 342, 381, 400, 410, 441, 463, 470, 493, 494, 512, 560, 588, 606, 609]}}, "density_of_states": {"bin_width_cm-1": 40, "percent_of_modes": [1, 9, 12, 10, 8, 13, 6, 6, 5, 3, 5, 4, 5, 5, 3, 3, 0], "percent_imaginary": 2.2}, "mean_frequency_cm-1": null, "zero_point_energy_meV_per_atom": null, "vibrational_entropy_J_per_K_mol_atoms": null, "isochoric_heat_capacity_J_per_K_mol_atoms": null}, "ground_state": {"method": "r²SCAN+U", "program": "our DFT code", "energy_above_hull_meV_per_atom": 12, "magnetic_order": "ferromagnetic", "kind_of_order_is_decided_in_this_method": false}, "notes_on_the_results": {"notes": ["There are imaginary modes at 6 of the 6 wavevectors that were calculated. The lowest calculated mode is 55i cm⁻¹ at q = (1/2, 1/2, 1/2). It has 86% of its kinetic energy on Na and 14% on F, and moves the atoms mostly along c. Na moves furthest. So the crystal would distort at 0 K, unless zero-point motion prevents it. Heat can make such a structure stable, which harmonic phonons can't show.", "The sums over the modes don't count as values, since they need every mode to be real. With every imaginary mode, which is 2.2% of all, taken as a real one of the same size, the sums over the zone give a mean frequency of 267 cm⁻¹, a zero-point energy of 49.7 meV per atom, and at 298 K an entropy of 26.7 and a heat capacity of 21.1 J/(K·mol of atoms). The lowest gap in the spectrum runs from 351 to 359 cm⁻¹.", "The forces are those of its calculated ferromagnetic order at 0 K.", "The remaining notes are on the crystal's structure and ground state.", "The magnetic order is undecided, since the lowest states are too close to rank with confidence.", "The gap depends on the order: in r²SCAN+U and on the same k-points, another state, with opposed spins and no net moment, has a gap that is 0.08 eV wider."]}, "run_times": {"this_property": ["Our DFT code, r²SCAN+U single point, 128 runs (spin-polarised): from 16 s (15 atoms, 128 k-points) to 2.4 min (30 atoms, 64 k-points) on 16 vCPUs (AMD EPYC), summing to 3.0 h.", "Our DFT code, PBEsol+U single point, 4 runs (15 atoms, spin-polarised): from 8 s (30 k-points, light settings) to 14 s (48 k-points) on 4 vCPUs (AMD EPYC), summing to 42 s.", "Our DFT code, PBEsol+U single point (15 atoms, 192 k-points, spin-polarised): 12 s on 16 vCPUs (AMD EPYC).", "Our DFT code, PBEsol+U search for the lowest filling of the orbitals, 2 runs (15 atoms, 12 k-points, spin-polarised, light settings): 6 to 67 s each on 4 vCPUs (AMD EPYC).", "Our DFT code, PBEsol+U relaxation (15 atoms, 48 k-points, spin-polarised, 6 steps): 12 s on 16 vCPUs (AMD EPYC).", "Our DFT code, PBEsol+U single point with band energies, 3 runs (15 atoms, 192 k-points, spin-polarised): from 12 s (bands at 15 k-points) to 16 s (bands at 68 k-points) on 16 vCPUs (AMD EPYC), summing to 44 s.", "Our DFT code, PBEsol+U DFPT permittivity and Born charges with their ground state (15 atoms, 75 k-points, further k-points of its own for the field's response, spin-polarised): 96 s on 16 vCPUs (AMD EPYC).", "phonopy, phonon spectrum and thermal properties from given force constants (15 atoms): 6 s on 4 vCPUs (AMD EPYC).", "phonopy, phonon density of states from given force constants (15 atoms): 3 s on 4 vCPUs (AMD EPYC).", "phonopy, phonon dispersion from given force constants (15 atoms): 2 s on 4 vCPUs (AMD EPYC).", "Together these used 49 vCPU-hours."]}}